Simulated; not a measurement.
{"formula": "KSrFeAmO6", "space_group": "F-43m", "property": "band gap", "method": {"name": "HSE06, without phonons or spin–orbit coupling", "program": "our DFT code", "known_error": "We have no test on such magnets, and in our tests on four magnetic dioxides of actinides HSE06 missed the measured gap by 0.3 eV on average."}, "notes": ["The least direct gap is taken within one spin.", "With americium this gap may depend on the code: in our one test, of its diiodide, VASP's was 0.4 eV narrower than our DFT code's.", "HSE06 can hold up moments and open a false gap in a compound that is really a metal, as many with one d electron or a mixed valence are.", "Spin–orbit coupling, which is left out, splits a partly filled f shell, and may change this gap markedly.", "The remaining notes are on the crystal's structure and ground state.", "Nearly all the compounds of Am from which the hull is built are copies of like elements' compounds, so a missing competing phase is likelier than usual.", "A partly filled 5f shell has several states in r²SCAN, and a calculation can end in one that is up to 0.1 eV per atom above the lowest, with another gap and another ranking of the magnetic orders. In our tests against measurement, r²SCAN bound trivalent americium too weakly, by about 0.8 eV for each Am atom, and tetravalent by 0.4. So it can make americium divalent where it really isn't.", "The ground state's moments on americium are the spins alone, without the orbital moments that spin–orbit coupling brings. In trivalent americium, the usual kind, the orbital moment cancels the spin, so americium may really have no moment.", "r²SCAN puts the filled 5f levels of americium too high and the empty ones too low, so the real gap may be much wider than r²SCAN's, as it was by 1.5 to 2 eV in our tests of three dioxides.", "r²SCAN+U can choose the wrong magnetic order, or give one to a crystal that really has none."], "caution": "The crystal's structure or ground state is in some doubt; see the notes after the results.", "structure": {"cell": {"a": 8.112}, "sites": [["K", "4a", 0, 0, 0], ["Sr", "4b", 0.5, 0.5, 0.5], ["Fe", "4c", 0.25, 0.25, 0.25], ["Am", "4d", 0.75, 0.75, 0.75], ["O", "24g", 0.0051, 0.25, 0.25]], "relaxed_in": "r²SCAN+U (U = 2.5 eV on Fe)", "starting_structure": "a guess, made by putting other elements into another crystal's structure, with its cell estimated from like compounds, by learned potentials and a fit to DFT's volumes"}, "values": {"band_gap_eV": 1.62, "gap_type": "indirect", "valence_top_at": "X", "conduction_bottom_at": "L", "least_direct_gap_eV": 1.84, "least_direct_gap_at": "L", "band_gap_with_spin_orbit_eV": null, "sizes_of_the_largest_moments_within_atomic_spheres_μB": {"Fe": 3.84, "Am": 3.66, "O": 0.12}}, "ground_state": {"method": "r²SCAN+U", "program": "our DFT code", "energy_above_hull_meV_per_atom": 45, "band_gap_eV": 0.41, "band_gap_with_spin_orbit_eV": 0.35, "magnetic_order": "ferromagnetic"}, "notes_on_the_results": {"notes": ["Both edges belong to the majority spin.", "HSE06 with spin–orbit coupling isn't set up here for magnets. The change that the coupling makes in r²SCAN+U would leave a gap of 1.56 eV, but what it does to this partly filled shell there needn't hold in HSE06.", "The remaining notes are on the crystal's structure and ground state.", "A distortion to a lower symmetry strains the crystal by up to 0.4% and shifts atoms by up to 0.06 Å, which is averaged out in the structure that is given."]}, "run_times": {"this_property": ["Our DFT code, HSE06 single point with band energies, 2 runs (10 atoms, 75 k-points, bands at 6 k-points, spin-polarised): 2.2 to 2.3 min each on 16 vCPUs (Intel Xeon).", "Our DFT code, PBEsol+U single point, 2 runs (10 atoms, 16 k-points, spin-polarised): 10 s each on 4 vCPUs (Intel Xeon).", "Our DFT code, PBEsol+U search for the lowest filling of the orbitals (10 atoms, 16 k-points, spin-polarised, light settings): 3.3 min on 4 vCPUs (Intel Xeon).", "Together these used 87 vCPU-minutes."]}}